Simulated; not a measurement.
{"formula": "HfNiSn", "space_group": "F-43m", "property": "relaxed structure and ground state", "method": {"name": "optB86b-vdW", "program": "VASP 6.6.1", "in_general": "The crystal is relaxed with density functional theory in VASP, a plane-wave PAW code, using optB86b-vdW, a nonlocal van der Waals functional, with spin. DFT starts from a learned potential's guess (PET-MAD or PET-OMat) where that lies near the starting structure, and from the starting structure too where the guess goes far. A few collinear magnetic orders are tried wherever a moment survives, and the relaxation keeps the starting symmetry unless such an order lowers it. All this is at 0 K, for perfectly ordered crystals, without zero-point energy, spin–orbit coupling or a Hubbard U. VASP gives the energies, forces and stresses, and our own optimiser moves the atoms and the cell, with the stress corrected for the finite cutoff."}, "values": {"volume_Å3_per_atom": 18.63, "density_g_per_cm3": 10.57, "formation_energy_eV_per_atom": -0.651, "band_gap_eV": 0.39, "least_direct_gap_eV": 1.1, "magnetic_order": "none"}, "structure": {"cell": {"a": 6.069}, "sites": [["Hf", "4a", 0, 0, 0], ["Ni", "4c", 0.25, 0.25, 0.25], ["Sn", "4b", 0.5, 0.5, 0.5]], "relaxed_in": "optB86b-vdW", "starting_structure": "a calculated one from the Materials Project", "before_relaxation": {"space_group": "F-43m", "cell": {"a": 6.069}, "sites": [["Hf", "4a", 0, 0, 0], ["Ni", "4c", 0.25, 0.25, 0.25], ["Sn", "4b", 0.5, 0.5, 0.5]]}}, "notes_on_the_results": {"notes": ["Relaxed HfNiSn: space group F-43m, 3 atoms in the primitive cell, 18.63 Å³ per atom, 10.57 g/cm³", "Neighbours: Hf has 4 Ni at 2.63 Å and 6 Sn at 3.03 Å. Ni has 4 Hf at 2.63 Å and 4 Sn at 2.63 Å. Sn has 4 Ni at 2.63 Å and 6 Hf at 3.03 Å.", "Formation energy: −0.651 eV per atom, from hcp Hf (space group P6_3/mmc), ferromagnetic fcc Ni (space group Fm-3m) and white Sn (space group I4_1/amd; optB86b-vdW puts this form 23 meV per atom lower than grey Sn).", "Magnetism: no moments survive from a start with parallel spins.", "Band gap (optB86b-vdW): 0.39 eV, indirect, from Γ to X. The least direct gap is 1.10 eV, at X."]}, "run_times": {"this_calculation": ["VASP, optB86b-vdW single point, 5 runs (3 atoms): from 22 s (6×6×6 k-mesh, light settings) to 33 s (8×8×8 k-mesh) on 16 vCPUs, summing to 2.3 min.", "The learned potential PET-OMat, finite-difference Hessian to precondition DFT's relaxation (3 atoms): 12 s on 4 vCPUs (AMD EPYC).", "VASP, optB86b-vdW relaxation (3 atoms, 6×6×6 k-mesh, 4 steps): 66 s on 16 vCPUs (AMD EPYC).", "VASP, optB86b-vdW single point with band energies (3 atoms, 7×7×7 k-mesh, bands at 90 k-points): 42 s on 16 vCPUs (AMD EPYC).", "Together these used 66 vCPU-minutes."]}}